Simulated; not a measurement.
{"formula": "Ti2AlC", "space_group": "P6_3/mmc", "property": "dilute substitutional solute", "of": {"solute": "F", "on_the_site_of": "C"}, "method": {"name": "r²SCAN supercell, relaxed in a fixed cell and corrected for its strain", "program": "dft", "known_error": "In pure non-magnetic metals, plain r²SCAN missed 22 measured heats of solution by 0.13 eV on average and up to 0.5, 32 changes of volume by 0.6 Å³ and up to 3.8, with transition metals' the worst, and 18 bindings with a vacancy by 0.07 eV and up to 0.2, and all three heats at saturation were 0.3 to 0.7 eV too high; no compound was checked."}, "notes": ["Those differ slightly, which adds to the error of any difference between the runs, and can by itself fail a check.", "One atom of F took the place of one of C in a supercell of 96 atoms that repeats every 10.6 Å, and the atoms were relaxed in the fixed cell."], "values": {"replaces": "C", "heat_of_solution_from_its_element_eV": -3.41, "chemical_potential_of_the_replaced_atom_for_that_heat_from_its_element_eV": -2.12, "heat_of_solution_at_saturation_eV": 1.5, "change_of_volume_Å3_per_solute_atom": -2.8, "strongest_binding_with_a_neighbouring_vacancy_that_is_not_rare_at_that_chemical_potential_eV": -0.09, "that_vacancy_is_of": "C"}, "structure": {"cell": {"a": 3.055, "c": 13.717}, "sites": [["Ti", "4f", "1/3", "2/3", 0.5834], ["Al", "2c", "1/3", "2/3", 0.25], ["C", "2a", 0, 0, 0]], "relaxed_in": "r²SCAN", "starting_structure": "a calculated one from the Materials Project"}, "ground_state": {"method": "r²SCAN", "program": "dft", "energy_above_hull_meV_per_atom": 0, "magnetic_order": "none"}, "notes_on_the_results": {"notes": ["Its heat of solution on C is −3.41 eV, counted from F₂ molecules, so dissolving it gives off heat. That is for the growth of the host that favours the solute most, with a chemical potential, counted from the element at 0 K, of −2.12 eV for C, in equilibrium with solid TiAl from the Materials Project and solid Ti₃AlC from the Materials Project. At saturation the heat on C is 1.50 eV, with chemical potentials, counted from the elements at 0 K, of −4.92 eV for F and −2.12 eV for C, in equilibrium with solid TiAl from the Materials Project, solid AlF₃ from the Materials Project and solid Ti₃AlC from the Materials Project. The higher the heat at saturation, the less dissolves there. The other elements' sites weren't calculated, and may be cheaper.", "Relaxing moves the nearest atoms: 6 Ti by 0.10 Å outwards. The F stays on the site, and as nearest neighbours has 6 Ti at 2.20 Å. By the cell's stress and the host's bulk modulus, each atom of F would shrink the crystal by 2.8 Å³, or 20% of a mean atom's volume. This state has no moments, and no run started with one on the solute.", "Its binding energy with a vacancy of C at 3.06 Å is −0.09 eV, so they repel. There the F, which is on C, moves 0.03 Å away from the empty site. With other neighbours it is 2.01 eV for Ti at 2.10 Å and −0.02 eV for Al at 3.86 Å. Each is counted from the solute and the vacancy in cells of their own, with every cell corrected for its strain. A lone vacancy takes 1.20 eV on C, 2.31 eV on Al and 5.34 eV on Ti, in the growth for which the heat of solution is given. The vacancies' order may differ at other chemical potentials. No other form of a vacancy was sought, such as one in which another element's atom has moved in or two neighbours have bonded, and that can be much cheaper. A kind that takes over 0.3 eV more than the cheapest is rare, and its binding doesn't count. Some of the cells behind the other figures, with a vacancy of Al, have moments that the real crystal may lack, with a net one of up to 0.4 μB. Where a pair has such moments and its lone vacancy has none, its binding may be too high by what they gain.", "No site between the atoms was calculated. The cell without a vacancy was relaxed again after the F had been pushed 0.3 Å off its place, so that no symmetry could hold it. That gained no more than 0.02 eV. The cells with a vacancy kept their starting symmetry. A lower form may still have been missed. Zero-point motion and the entropy of vibrations are left out."]}, "run_times": {"this_property": ["Choice of a supercell: 2 s on 16 vCPUs (Intel Xeon).", "r²SCAN single point, 4 runs: from 13 s (8 atoms, 2,160 k-points) to 7.3 min (95 atoms, 18 k-points, spin-polarised) on 4 vCPUs, summing to 8.0 min.", "r²SCAN single point, 12 runs: from 51 s (96 atoms, 18 k-points, spin-polarised) to 6.3 min (95 atoms, 180 k-points) on 16 vCPUs, summing to 38 min.", "r²SCAN relaxation in a fixed cell, 14 runs (18 k-points): from 35 s (96 atoms, 3 steps) to 13 min (95 atoms, spin-polarised, 4 steps) on 16 vCPUs, summing to 38 min.", "r²SCAN relaxation in a fixed cell, 2 runs (18 k-points): 7.4 min (95 atoms, 5 steps) and 8.0 min (96 atoms, 4 steps) on 4 vCPUs (Intel Xeon).", "r²SCAN single point (95 atoms, 180 k-points, spin-polarised): 80 min on 32 vCPUs (Intel Xeon).", "Together these used 64 vCPU-hours.", "Its runs, timed or not, include those on the perfect crystal, but not any shared ones behind its elements' energies and its competing phases."]}}